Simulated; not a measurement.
{"formula": "NdCo9Si2", "space_group": "I4_1/amd", "property": "magnetic ground state among collinear orders", "method": {"name": "r²SCAN", "program": "our DFT code", "known_error": "On metals of V to Ni other than oxides and halides in our tests, it told rightly whether a magnet has a net moment or is an antiferromagnet in 82 of 96, made strong magnets' net moments 14% too large on average, and gave moments to 13 of 22 that have no magnetic order. Its competing phases and elements may have used any of our builds. Put on one zero, their energies agreed within 0.13 meV per atom in nine of ten, but about one magnetic run in fifty ended in another state."}, "notes": ["The moments are spins alone, and a site's is that within a sphere whose radius is about 0.4 of its atom's shortest bond.", "A label such as Co1 counts that element's sites, in the structure's order.", "Moments that are too large can reverse the polarisation's sign, as they do in iron.", "Nd is calculated as trivalent, with its 4f electrons held in the core, so their moment and levels are left out. Its PAW file is pslibrary's, regenerated with an added f projector that was set by agreement with VASP.", "r²SCAN puts the magnetic metals Cr, Fe and Co too low in energy beside many of their compounds, so one that has been made can seem unstable, most of all where that element is among its competing phases.", "In our tests r²SCAN made most magnetic metals' net moments too large, a few by over half. A weak moment can be several times too large, and even a large one may not be real."], "caution": "Some of these results are doubtful; see the notes after them.", "structure": {"origin_choice": 2, "cell": {"a": 9.572, "c": 6.537}, "sites": [["Nd", "4a", 0, 0.75, 0.125], ["Co", "4b", 0, 0.25, 0.375], ["Co", "32i", 0.1226, 0.0416, 0.1935], ["Si", "8d", 0, 0, 0.5]], "relaxed_in": "r²SCAN", "starting_structure": "a calculated one from the Materials Project"}, "values": {"magnetic_order_without_4f_moments": "ferromagnetic", "kind_of_order_is_decided_in_this_method": true, "net_moment_without_4f_moments_μB_per_formula_unit": 12.82, "magnetisation_without_4f_moments_T": 1.0, "site_moments_without_4f_moments_μB": {"Nd": -0.18, "Co1": 1.6, "Co2": 1.6, "Si": -0.08}, "spin_polarisation_at_fermi_level_percent_without_4f_moments": -27, "list_of_orders": [{"order": "parallel spins", "energy_meV_per_magnetic_atom": 0}, {"order": "spins opposed in none of the Co2–Co2 pairs at 2.35 Å, none at 2.44 Å and all at 2.46 Å", "energy_meV_per_magnetic_atom": 74}, {"order": "spins opposed in none of the Co2–Co2 pairs at 2.35 Å, all at 2.44 Å and none at 2.46 Å", "energy_meV_per_magnetic_atom": 100}, {"order": "spins opposed in half of the Co2–Co2 pairs at 2.35 Å, none at 2.44 Å and all at 2.46 Å", "energy_meV_per_magnetic_atom": 116}, {"order": "spins opposed in all of the Co2–Co2 pairs at 2.35 Å, none at 2.44 Å and none at 2.46 Å", "energy_meV_per_magnetic_atom": 144}]}, "ground_state": {"method": "r²SCAN", "program": "our DFT code", "energy_above_hull_meV_per_atom": 99}, "notes_on_the_results": {"notes": ["By their coarse meshes of k-points, the list's energies can be several meV off.", "The polarisation is averaged over about 0.1 eV, and is negative since it favours the minority spin.", "This is the lowest state found from 12 collinear starts. The list's distances and energies, per Co, are from rougher runs with fewer k-points, on the structure relaxed from parallel spins. With the two compared states relaxed and with the full k-points, the best other state lies 61 meV per Co higher. The list leaves out further states, from +150 up."]}}